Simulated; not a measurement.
{"formula": "Au5In2", "space_group": "C2/m", "property": "Mössbauer parameters", "of": {"nucleus": "197Au"}, "method": {"name": "r²SCAN", "program": "dft", "known_error": "Those of linear gold(I) were 11 to 38% too small, and those of square-planar gold(III) up to 1.9 mm/s off, most of all where the measured one is near zero."}, "notes": ["Spin–orbit coupling is left out, which can move the gradients at and beside Au and In. In our tests it moved some heavy elements' by next to nothing, and Bi's in Bi₂Se₃ by over half.", "Where the asymmetry is near 1, the signs and Vzz's axis say little."], "caution": "The crystal's structure or ground state is in some doubt; see the notes after the results.", "values": {"sites": {"Au1": {"isomer_shift_mm_per_s": null, "quadrupole_splitting_mm_per_s": 2.25, "Vzz_1e21_V_per_m2": 18.7, "asymmetry": 0.93, "Vzz_axis": "towards a neighbouring In"}, "Au2": {"isomer_shift_mm_per_s": null, "quadrupole_splitting_mm_per_s": -1.17, "Vzz_1e21_V_per_m2": -10.4, "asymmetry": 0.6, "Vzz_axis": "at 23° to its shortest bond (to Au)"}}}, "structure": {"cell": {"a": 7.747, "b": 7.629, "c": 4.769, "beta": 104.06}, "sites": [["Au", "2a", 0, 0, 0], ["Au", "8j", 0.1053, 0.315, 0.7861], ["In", "4i", 0.2491, 0, 0.6245]], "relaxed_in": "r²SCAN", "starting_structure": "a calculated one from the Alexandria database"}, "ground_state": {"method": "r²SCAN", "program": "dft", "energy_above_hull_meV_per_atom": 29, "magnetic_order": "none"}, "notes_on_the_results": {"notes": ["The parameters are for atoms at rest. Velocities are for the γ ray of 77.3 keV. The splitting has the sign of eQVzz, for the ground level's tabulated quadrupole moment Q of +547 mb (Stone, IAEA, INDC(NDS)-0833, 2021). A site's number counts its element's sites in the structure's order.", "At Au1 the isomer shift comes out as +0.46 mm/s.", "At Au2 the isomer shift comes out as +1.46 mm/s.", "By Löwdin's projections in the DFT code, Au1's d orbitals hold 9.72 electrons, and dxy + dx²−y² − (dxz + dyz)/2 − dz² is −0.03, with z along the axis of Vzz; Au2's d orbitals hold 9.70 electrons, and dxy + dx²−y² − (dxz + dyz)/2 − dz² is +0.02, with z along the axis of Vzz. These counts move charge from anions to cations, so they compare only between sites with like neighbours, and to about 0.03 electron. A positive imbalance makes Vzz more positive, but uneven p orbitals, which aren't counted, often outweigh it.", "The isomer shift is against a source in Pt, from the density at the nucleus by a straight line that is fitted to the measured shifts of 12 sites. It misses those by nearly a fifth of their range, so the shift isn't given as a value.", "The remaining notes are on the crystal's structure and ground state.", "The crystal's relaxation moved far from the starting structure.", "Another structure of this formula, one from Alexandria in space group C2/c, lies 13 meV per atom below the crystal."]}, "run_times": {"this_property": ["r²SCAN single point with electric field gradients (7 atoms, 3,024 k-points): 73 s on 16 vCPUs (Intel Xeon).", "r²SCAN single point with electric field gradients on a coarser k-mesh as a check (7 atoms, 1,500 k-points): 58 s on 4 vCPUs (Intel Xeon).", "r²SCAN single point (7 atoms, 726 k-points): 12 s on 16 vCPUs (Intel Xeon).", "Together these used 27 vCPU-minutes."]}}